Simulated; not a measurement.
{"formula": "Ti6RhSn2", "space_group": "P-62m", "property": "magnetic ground state among collinear orders", "method": {"name": "r²SCAN", "program": "dft", "known_error": "On metals with no moment on V to Ni or in an f shell in our tests, it told rightly whether a magnet has a net moment or is an antiferromagnet in 4 of 7, gave moments to 7 of 18 that have no magnetic order, and made weak magnets' moments several times too large. Its competing phases and elements may have used any of our builds. Put on one zero, their energies agreed within 0.13 meV per atom in nine of ten, but about one magnetic run in fifty ended in another state."}, "notes": ["The values leave out spin–orbit coupling."], "structure": {"cell": {"a": 7.608, "c": 3.212}, "sites": [["Ti", "3f", 0.3882, 0, 0], ["Ti", "3g", 0.7458, 0, 0.5], ["Rh", "1a", 0, 0, 0], ["Sn", "2d", "1/3", "2/3", 0.5]], "relaxed_in": "r²SCAN", "starting_structure": "a calculated one from the Alexandria database"}, "values": {"magnetic_order": "none", "kind_of_order_is_decided_in_this_method": true, "net_moment_μB_per_formula_unit": 0.0}, "ground_state": {"method": "r²SCAN", "program": "dft", "energy_above_hull_meV_per_atom": 65}, "notes_on_the_results": {"notes": ["No lower state came from starting with parallel or opposed spins."]}}